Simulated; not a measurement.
{"formula": "Ca3LaNi2", "space_group": "C2/m", "property": "relaxed structure and formation energy", "method": {"name": "r²SCAN+rVV10", "program": "dft", "known_error": "On layered crystals in our tests, it missed measured formation enthalpies by 0.08 eV per atom and volumes by 1.9% on average. Its competing phases and elements may have used any of our builds. Put on one zero, their energies agreed within 0.13 meV per atom in nine of ten, but about one magnetic run in fifty ended in another state."}, "notes": ["A learned potential took the relaxation's first steps, and DFT finished it. No distortion of lower symmetry was looked for, except any that an order of spins or orbitals brings, so the crystal may be unstable against one.", "The hull is built from a list of measured and predicted phases of these elements, in the same method. Most of those were relaxed by a learned potential and then loosely by DFT, which in a few left the potential's cell as it was.", "In our tests the cohesive energies of 22 transition metals missed by 0.4 eV per atom on average, and a compound carries its elements' errors in proportion.", "The states at the Fermi level are averaged over about 0.1 eV.", "A label such as Ca1 counts that element's sites, in the structure's order.", "The formation energy is relative to fcc Ca, double hcp La and ferromagnetic fcc Ni.", "Our list of phases has no other structure of this formula, so none was compared."], "caution": "Some of these results are doubtful; see the notes after them.", "values": {"formation_energy_eV_per_atom": -0.09, "energy_above_hull_meV_per_atom": 47, "cohesive_energy_eV_per_atom": 3.54, "band_gap_eV": 0.0, "states_at_fermi_level_per_eV_per_atom": 0.82, "unenhanced_sommerfeld_coefficient_mJ_per_K2_per_mol_of_atoms": 1.94, "density_g_per_cm3": 3.65, "volume_Å3_per_atom": 28.58, "magnetic_order": "ferrimagnetic", "kind_of_order_is_decided_in_this_method": false, "net_moment_μB_per_formula_unit": 0.01, "dimensions_of_bonding": 2, "is_polar": false, "nearest_neighbours_Å": {"Ni–Ni": 2.37, "La–Ni": 2.76, "Ca–Ni": 2.91}, "neighbours": {"Ca1": "3 Ni (1 at 2.92 and 2 at 2.95 Å), 2 Ca at 3.63 Å and 2 La at 3.80 Å", "Ca2": "3 Ni (1 at 2.96 and 2 at 2.97 Å), 3 La (1 at 3.74 and 2 at 3.76 Å) and 2 Ca at 3.76 Å", "Ca3": "4 Ni (2 at 2.91, 1 at 2.93 and 1 at 3.37 Å), 4 Ca (2 at 3.63 and 2 at 3.76 Å) and 2 La at 3.65 Å", "La": "4 Ni (2 at 2.76, 1 at 3.02 and 1 at 3.33 Å), 7 Ca at 3.65 to 3.80 Å and 2 La at 3.97 Å", "Ni1": "2 Ni at 2.48 Å (107° apart), 3 La (2 at 2.76 and 1 at 3.02 Å) and 4 Ca (1 at 2.96, 2 at 2.97 and 1 at 3.37 Å)", "Ni2": "2 Ni at 2.37 Å (114° apart), 6 Ca at 2.91 to 2.95 Å and 1 La at 3.33 Å"}, "lowest_mixture_of_other_formulas": [{"formula": "Ca", "share_of_atoms": 0.5}, {"formula": "La7Ni16", "space_group": "I-42m", "share_of_atoms": 0.348, "formation_energy_eV_per_atom": -0.277, "structure_is_from": "the Materials Project"}, {"formula": "La2Ni3", "space_group": "Cmce", "share_of_atoms": 0.151, "formation_energy_eV_per_atom": -0.266, "structure_is_from": "the Materials Project"}], "energy_above_that_mixture_meV_per_atom": 47}, "structure": {"cell": {"a": 17.237, "b": 3.969, "c": 11.872, "beta": 122.38}, "sites": [["Ca", "4i", 0.0877, 0, 0.4418], ["Ca", "4i", 0.0876, 0, 0.9436], ["Ca", "4i", 0.3441, 0, 0.7473], ["La", "4i", 0.3289, 0, 0.2407], ["Ni", "4i", 0.2605, 0, 0.9472], ["Ni", "4i", 0.2632, 0, 0.4584]], "relaxed_in": "r²SCAN+rVV10", "before_relaxation": {"source": "a calculated one from the Alexandria database", "space_group": "C2/m", "cell": {"a": 17.202, "b": 4.023, "c": 11.897, "beta": 122.38}, "sites": [["Ca", "4i", 0.0877, 0, 0.4411], ["Ca", "4i", 0.0883, 0, 0.9433], ["Ca", "4i", 0.3438, 0, 0.7485], ["La", "4i", 0.3308, 0, 0.2429], ["Ni", "4i", 0.2616, 0, 0.945], ["Ni", "4i", 0.2646, 0, 0.4551]]}}, "notes_on_the_results": {"notes": ["The strongest bonds, judged by their lengths, form layers, and the shortest contact between those is Ca–Ca at 3.91 Å.", "The relaxed crystal is itself among the listed phases, one from Alexandria.", "The magnetic order is undecided, since a rougher run with opposed spins, which are slight within the atomic spheres, ended near or below parallel spins and wasn't followed up. DFT often gives a metal weak moments that the real one lacks, so this one's may not be real.", "The Ca–Ca contact of 3.91 Å isn't counted as a bond, but is at most 5% longer than the bonds in Ca metal, so the crystal's bonding may well be three-dimensional after all."]}, "run_times": {"relaxation_and_ground_state": ["The learned potential PET-OMat, first guess at the structure, which DFT may not use (12 atoms): 7 s on 4 vCPUs (AMD EPYC).", "r²SCAN+rVV10 single point (12 atoms, 36 k-points, spin-polarised): 79 s on 4 vCPUs (AMD EPYC).", "r²SCAN+rVV10 single point, 10 runs (12 atoms): from 8 s (108 k-points, light settings) to 95 s (300 k-points, spin-polarised) on 16 vCPUs (AMD EPYC), summing to 5.8 min.", "r²SCAN+rVV10 relaxation (12 atoms, 135 k-points, spin-polarised, 6 steps): 64 s on 16 vCPUs (AMD EPYC).", "r²SCAN+rVV10 single point with band energies (12 atoms, 300 k-points, bands at 232 k-points, spin-polarised): 2.1 min on 16 vCPUs (AMD EPYC).", "Together these used 2.5 vCPU-hours."]}}